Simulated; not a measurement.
{"formula": "CaCo2Ga2B", "space_group": "P4/mmm", "property": "Bader charges", "method": {"name": "r²SCAN, with Bader's analysis of the density", "program": "our DFT code", "known_error": "In our tests on over 100 crystals, our DFT code's and VASP's mean charges of an element differed by 0.01 e in the median, and by about 0.3 e at most, in perchlorates, where our DFT code's match a calculation with all the electrons."}, "notes": ["A Bader charge is not an oxidation state: in a salt it's usually smaller, and in an alloy it also counts how the atoms share the space.", "Our own script averages the atoms' charges, and gives any maximum of the density on a bond between two like atoms of a non-metal or metalloid to those atoms.", "Electrons between the atoms, as in an electride, count as an atom's unless the density has a maximum there.", "The remaining notes are on the crystal's structure and ground state.", "r²SCAN puts the magnetic metals Cr, Fe and Co too low in energy beside many of their compounds, so one that has been made can seem unstable, most of all where that element is among its competing phases.", "r²SCAN can give a metal moments that are too large, or that the real one lacks, and can choose the wrong order."], "structure": {"cell": {"a": 3.917, "c": 5.527}, "sites": [["Ca", "1a", 0, 0, 0], ["Co", "2e", 0, 0.5, 0.5], ["Ga", "2h", 0.5, 0.5, 0.2374], ["B", "1b", 0, 0, 0.5]], "relaxed_in": "r²SCAN", "starting_structure": "a calculated one from the Alexandria database"}, "values": {"mean_charges_e": {"Ca": 1.36, "Co": -0.27, "Ga": -0.18, "B": -0.48}, "mean_basin_volumes_Å3": {"Ca": 12.9, "Co": 12.9, "Ga": 17.9, "B": 10.1}}, "ground_state": {"method": "r²SCAN", "program": "our DFT code", "energy_above_hull_meV_per_atom": 57, "magnetic_order": "antiferromagnetic"}, "run_times": {"this_property": ["Our DFT code, r²SCAN single point with Bader charges (12 atoms, 800 k-points, spin-polarised): 47 s on 16 vCPUs (AMD EPYC)."]}}